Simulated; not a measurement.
{"formula": "Ba6Sb2PSe", "space_group": "P2_1/c", "property": "magnetic ground state among collinear orders", "method": {"name": "r²SCAN+rVV10", "program": "dft", "known_error": "On metals with no moment on V to Ni or in an f shell in our tests, it told rightly whether a magnet has a net moment or is an antiferromagnet in 4 of 7, gave moments to 7 of 18 that have no magnetic order, and made weak magnets' moments several times too large. Its competing phases and elements may have used any of our builds. Put on one zero, their energies agreed within 0.13 meV per atom in nine of ten, but about one magnetic run in fifty ended in another state."}, "notes": ["The moments are spins alone, and a site's is that within a sphere whose radius is about 0.4 of its atom's shortest bond.", "A label such as Ba1 counts that element's sites, in the structure's order.", "The values with spin–orbit coupling rest on a further run, with no atom moved and the spins started along c. All the others leave it out.", "The polarisation is averaged over about 0.1 eV."], "caution": "Some of these results are doubtful; see the notes after them.", "structure": {"cell": {"a": 7.95, "b": 9.089, "c": 14.112, "beta": 123.97}, "sites": [["Ba", "4e", 0.111, 0.0512, 0.246], ["Ba", "4e", 0.2369, 0.6951, 0.0652], ["Ba", "4e", 0.3863, 0.183, 0.0665], ["Sb", "4e", 0.2938, 0.0981, 0.7483], ["P", "2a", 0, 0, 0], ["Se", "2d", 0.5, 0, 0.5]], "relaxed_in": "r²SCAN+rVV10", "starting_structure": "a calculated one from the Alexandria database"}, "values": {"magnetic_order": "ferromagnetic", "kind_of_order_is_decided_in_this_method": false, "net_moment_μB_per_formula_unit": 0.99, "magnetisation_T": 0.027, "site_moments_μB": {"Ba1": 0.04}, "spin_polarisation_at_fermi_level_percent": 95, "with_spin_orbit": {"net_spin_moment_μB_per_formula_unit": 0.96}, "without_it_on_the_same_k_points": {"net_spin_moment_μB_per_formula_unit": 0.96}, "list_of_orders": [{"order": "parallel spins", "energy_meV_per_magnetic_atom": 0}, {"order": "no moments", "energy_meV_per_magnetic_atom": 11.1}]}, "ground_state": {"method": "r²SCAN+rVV10", "program": "dft", "energy_above_hull_meV_per_atom": 75}, "notes_on_the_results": {"notes": ["A rougher run with slight opposed spins ended close enough in energy to parallel spins that those may not be the lowest, so the kind of order isn't decided.", "By their coarse meshes of k-points, the list's energies can be several meV off.", "DFT often gives a metal weak moments that the real one lacks, so this one's may not be real.", "This is the lowest state found from eight collinear starts. The list's distances and energies, per Ba, are from rougher runs with fewer k-points, on the structure relaxed from parallel spins. With the two compared states relaxed and with the full k-points, the best other state lies 10.6 meV per Ba higher. Most of the moment lies outside the spheres of the atoms that count as magnetic, so these energies aren't couplings between those atoms' spins. One rougher run, whose opposed spins are slight within the atomic spheres, ended 4.4 meV per Ba above parallel spins, and isn't counted among the other states. So parallel spins may lead by less or not at all.", "It isn't a half-metal: the minority spin has a gap of 1.33 eV, but the Fermi level lies 0.07 eV above it."]}}